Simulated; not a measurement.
{"formula": "C10H10Cl2CoN2O2", "space_group": "C2/c", "property": "refractive index and optical absorption", "method": {"name": "r²SCAN+rVV10 by independent particles, moved to HSE06's gap, without excitons, local fields, phonons or spin–orbit coupling", "program": "dft", "known_error": "We have no test on magnets, and in our tests on 54 other crystals with direct gaps over 1.2 eV, it missed the refractive index measured below the gap by 3% on average."}, "notes": ["The onsets share the error of HSE06's gap. In our tests on 44 magnetic insulators of 3d metals, HSE06 missed the measured gap, mostly an edge of absorption, by 0.7 eV on average, and was usually too wide.", "Coordinates of k are in the reciprocal axes of the conventional cell.", "The remaining notes are on the crystal's structure and ground state.", "Without a U, the gap in r²SCAN+rVV10 of a compound with moments on an open d shell can be several times too narrow.", "r²SCAN+rVV10 can choose the wrong magnetic order, or give one to a crystal that really has none."], "caution": "Some of these results are doubtful; see the notes after them.", "values": {"refractive_index_at_long_wavelengths": 1.72, "electronic_permittivity": 2.97, "refractive_index_at_589_nm": 1.76, "refractive_index_at_589_nm_by_polarisation": {"at 41° from a": 1.56, "along b": 1.75, "at 22° from c": 1.95}, "birefringence_at_long_wavelengths": 0.354, "birefringence_at_589_nm": 0.389, "abbe_number": 31, "onset_of_direct_absorption_at_1_per_μm_eV": 4.03, "onset_above_band_gap_eV": 0.01, "onset_of_direct_absorption_at_10_per_μm_eV": 4.16, "direct_absorption_at_589_nm_per_μm": 0, "efficiency_of_an_ideal_solar_cell_0.5_μm_thick_by_direct_absorption_percent": 0.0}, "structure": {"cell": {"a": 12.905, "b": 11.083, "c": 8.557, "beta": 108.27}, "sites": [["N", "8f", 0.1726, 0.2165, 0.2425], ["H", "8f", 0.0823, 0.3738, 0.5053], ["H", "8f", 0.1002, -0.0122, 0.4382], ["H", "8f", 0.1559, 0.4002, 0.2727], ["H", "8f", 0.1829, 0.0316, 0.218], ["H", "8f", 0.204, 0.2311, 0.1487], ["Co", "4e", 0, 0.7307, 0.25], ["C", "8f", 0.0875, 0.1769, 0.4976], ["C", "8f", 0.1036, 0.2954, 0.4459], ["C", "8f", 0.1159, 0.0798, 0.4101], ["C", "8f", 0.1449, 0.3118, 0.3188], ["C", "8f", 0.159, 0.1022, 0.2867], ["O", "8f", 0.0494, 0.155, 0.6168], ["Cl", "8f", 0.1401, 0.3795, 0.9118]], "relaxed_in": "r²SCAN+rVV10", "starting_structure": "a measured one from the Crystallography Open Database"}, "ground_state": {"method": "r²SCAN+rVV10", "program": "dft", "energy_above_hull_meV_per_atom": 202, "magnetic_order": "ferromagnetic", "kind_of_order_is_decided_in_this_method": false}, "notes_on_the_results": {"notes": ["Every transition is moved up by 2.04 eV, which makes the least direct gap 4.03 eV, as in HSE06. That is also its band gap, to within 0.02 eV.", "The transition across r²SCAN+rVV10's least direct gap, at a point near k = (0.33, 0, −0.54), is weak: its Kane energy 2|p|²/m is 0.15 eV, as a mean over polarisations. The first transition at that point whose mean Kane energy is 1 eV or more lies 1.84 eV higher.", "Some polarisation reaches 1 per μm at 4.03 eV, and each has done so by 4.53 eV. But they don't all reach it at once until 5.59 eV.", "Up to 11 eV, the mean ε₂, smoothed by 0.1 eV, has 6 peaks, of which the lowest in energy and the most prominent are 0.57 at 4.2 eV, 2.5 at 5.9 eV, 3.8 at 7.0 eV and 4.6 at 7.8 eV.", "The shift exceeds the gap that it corrects, so the strength of the absorption near the edge is uncertain. Where that absorption is strong, the index is uncertain too, even at long wavelengths. In a magnet one shift for all transitions is crude, and those within an ion's own shell, which colour many such crystals, are missing.", "The remaining notes are on the crystal's structure and ground state.", "Its volume ends 6% smaller than in the measured structure from which it began. The calculation leaves out thermal and zero-point expansion.", "The magnetic order is undecided, since the lowest states are too close to rank with confidence."]}, "run_times": {"this_property": ["HSE06 single point with band energies (54 atoms, 12 k-points, bands at 5 k-points, spin-polarised): 66 s on 16 vCPUs (AMD EPYC).", "r²SCAN+rVV10 single point with independent-particle optics (54 atoms, 75 k-points, 253 bands, k·p interpolation between the k-points, spin-polarised): 1.9 min on 16 vCPUs (AMD EPYC).", "r²SCAN+rVV10 single point with independent-particle optics (54 atoms, 75 k-points, 1 k-point for the optics, 82 empty bands, spin-polarised): 2.1 min on 16 vCPUs (AMD EPYC).", "Together these used 81 vCPU-minutes."]}}